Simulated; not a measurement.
{"formula": "Mg8Ir2Bi", "space_group": "Cm", "property": "plasma frequency and Fermi velocity", "method": {"name": "r²SCAN", "program": "The DFT code and BoltzTraP2 26.3.1", "known_error": "In our tests on 28 metals, its plasma frequencies missed the measured ones by 13% in the median and were mostly too high, most of all in the magnets Fe and FeSn, at 1.7 and 2.6 times the measured."}, "notes": ["BoltzTraP2 interpolated the bands from 726 irreducible k-points. The sums over the Fermi surface are at 300 K, without spin–orbit coupling. The plasma frequency is Drude's, unscreened. All electrons are taken to have one mean free path λ, which isn't calculated. Correlations that make electrons heavier are left out."], "values": {"plasma_frequency_eV": 3.62, "rms_fermi_velocity_1e5_m_per_s": 5.57, "resistivity_times_mean_free_path_1e-16_ohm_m2": 22.8, "lowest_plasma_frequency_eV": 2.78, "highest_plasma_frequency_eV": 4.11, "resistivity_times_mean_free_path_along_best_axis_1e-16_ohm_m2": 16.8, "resistivity_times_mean_free_path_along_worst_axis_1e-16_ohm_m2": 37.1}, "structure": {"cell": {"a": 8.054, "b": 14.192, "c": 4.568, "beta": 123.46}, "sites": [["Mg", "2a", 0, 0, 0], ["Mg", "2a", 0.2637, 0, 0.7198], ["Mg", "4b", 0.0843, 0.3708, 0.6167], ["Mg", "4b", 0.381, 0.2081, 0.9224], ["Mg", "4b", 0.4484, 0.3301, 0.4886], ["Ir", "4b", 0.189, 0.1658, 0.2359], ["Bi", "2a", 0.6887, 0, 0.2188]], "relaxed_in": "r²SCAN", "starting_structure": "a calculated one from the Alexandria database"}, "ground_state": {"method": "r²SCAN", "program": "dft", "energy_above_hull_meV_per_atom": 106, "magnetic_order": "none"}, "notes_on_the_results": {"notes": ["The plasma frequency is 4.11 eV at 10° from c, 3.83 at 10° from the normal to the bc plane and 2.78 along b, with a root mean square of 3.62. On their own k-mesh, these sums have 0.32 states per eV and atom at the Fermi level.", "The resistivity times λ is 16.8 × 10⁻¹⁶ Ω m² at 3° from c, 22.2 at 3° from the normal to the bc plane and 37.1 along b, with a harmonic mean of 22.8."]}, "run_times": {"this_property": ["r²SCAN single point with band energies, 5 runs (11 atoms, 192 k-points): from 17 s to 60 s (both of those: bands at 320 k-points) on 16 vCPUs, summing to 3.4 min.", "BoltzTraP2, band interpolation and Boltzmann transport, 3 runs (11 atoms, 5 bands): from 5 s (103 irreducible k-points) to 6 s (726 irreducible k-points) on 4 vCPUs (AMD EPYC), summing to 17 s.", "Together these used 56 vCPU-minutes."]}}